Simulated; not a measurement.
{"material": "amorphous SiO₂/largely crystalline HfO₂ with an oxide layer of 50% Al and 50% Na", "family": "dipole layers between amorphous silica and largely crystalline hafnia", "design": {"dopant": "Na", "codopant": "Al", "share": 50}, "added_cations_1e14_per_cm2": {"Al": 3.63, "Na": 3.63}, "method": "Learned potentials made this structure. NEP89 quenched the two films, and PET-MAD relaxed them, and then, with every mass set to 25 u, melted the middle of the stack at 5000 K, held it at 3200 K for 4.5 ps, cooled it to 1400 K in 9 ps and then to 100 K, and relaxed it. r²SCAN at 500 eV (PAW, Γ point, dipole correction) then relaxed it for up to 12 steps, towards 0.12 eV/Å. Atoms tagged 0 stayed where the potentials put them, and those tagged 2 moved as one body. The undoped stacks' and crystalline oxides' values were calculated beforehand in the DFT code, with the same PAW files. A threshold shift is the vacuum step of a blank, which is the same stack with a layer of HfO₂, less this stack's.", "check_against_measurements": "This method missed its check: for six elements, differences between mean shifts were 0.32 V off, where 0.25 was allowed and predicting no change gives 0.44. That supports a large change's direction, and not its size. The other quantities are unchecked. Measured with Al alone, in other stacks: +40 mV for each 10¹⁴/cm² (Suarez-Segovia et al., IEEE Electron Device Letters), and +0.12 V for 0.56 nm of its oxide (Zheng et al., IEEE Transactions on Electron Devices, 2022). No measured shift was compared for Na.", "limits": "There is no silicon channel, gate metal or fixed charge, and the layer was put at the interface by hand. The potentials have no explicit long-range electrostatics. PET-MAD's energies favour large dipoles more than r²SCAN's do, so it probably exaggerates differences between layers. The slab's free faces can set its gap. The melt's height is fixed by an assumed volume for each oxide, which the added thickness mostly repeats.", "note": "This is one small glass. Its step scatters from glass to glass by 0.6 to 1.2 V, depending on the layer, so only the mean of many is a prediction. A state's shares are as the DFT code divides it among the atoms, and another division would give other shares.", "zero_of_the_shifts": "The blank only adds HfO₂ to HfO₂, which should shift nothing, yet its vacuum step lies 0.26 ± 0.05 V from that of the stack with no layer, for an unknown cause. So the zero of these shifts is unsure by about that much, and those from the blank were mostly more negative than the measured ones.", "threshold_shift_of_all_cells_V": {"mean": -0.811, "standard_error": 0.077, "cells": 125, "mean_from_the_stack_with_no_layer": -0.545}, "r2SCAN": {"vacuum_step_hafnia_less_silica_eV": -0.53, "slab_gap_eV": 4.266, "highest_filled_state_shares": {"Si": 0.0, "O": 0.92, "Hf": 0.02, "Al": 0.03, "Na": 0.03}, "lowest_empty_state_shares": {"Si": 0.0, "O": 0.4, "Hf": 0.6, "Al": 0.0, "Na": 0.0}, "threshold_shift_V": -0.736, "largest_force_left_eV_per_angstrom": 0.338, "dopants": {"Al": {"effective_coordination_number": 4.19, "oxygen_bond_angstrom": 1.804, "share_of_its_oxygens_on_Si": 0.4, "share_of_its_oxygens_on_Hf": 0.6}, "Na": {"effective_coordination_number": 4.28, "oxygen_bond_angstrom": 2.418, "share_of_its_oxygens_on_Si": 0.89, "share_of_its_oxygens_on_Hf": 0.37}}, "Si_O_Si_bridges": 40, "oxygens_on_one_Si": 15, "O_O_bonds": 0}, "structure_from_the_learned_potentials": {"cell_angstrom": [10.5, 10.5, 28.0], "elements": "Si O Si O O O O O O Si O O Si O O O Si O O O Si O O O Si O O O O O Si O Si Si Si Si Si Si O O O O O Si Si O O O Si O O Si O Si Si O O Si O Si O O O O Si O O O O O Si O O O O Hf O O O O Hf O O Hf O Hf Hf O O O O O Hf O Hf O Hf O Hf Hf Hf O Hf O Hf O Hf O Hf O O Hf O O Hf O Hf O O O O O O Hf Hf Hf Hf O O O O Hf O O O O O O O O O Hf O O O Al O Na O Al O Al Na O Na Na O O Al O", "tags": "1101011001111011100000001111101011110001110010010010100110011011100100011222211212221212111121121112121222112221121122111211122112222222111122121111111111111111", "positions_angstrom": [[9.111, 3.343, 12.317], [6.925, 3.999, 15.362], [9.562, 9.841, 6.387], [0.284, 8.582, 12.304], [8.583, 8.67, 5.779], [10.452, 2.556, 11.779], [3.428, 0.2, 9.807], [3.155, 3.699, 7.942], [9.185, 4.072, 5.682], [2.411, 5.738, 11.135], [1.379, 8.943, 9.914], [4.018, 8.204, 9.813], [7.832, 7.629, 9.57], [2.905, 9.26, 7.674], [0.995, 6.49, 10.777], [6.504, 3.448, 10.334], [2.876, 9.217, 9.315], [1.441, 1.63, 7.377], [7.373, 2.01, 5.861], [2.531, 6.176, 7.392], [7.741, 3.559, 6.313], [5.068, 5.57, 7.671], [2.299, 7.861, 5.451], [6.284, 1.317, 8.133], [3.774, 0.594, 11.374], [1.385, 2.843, 9.671], [5.573, 3.354, 13.073], [7.73, 5.995, 9.5], [6.749, 8.319, 10.54], [8.574, 0.166, 7.404], [7.222, 8.386, 14.129], [7.752, 3.458, 7.968], [5.435, 3.856, 14.657], [7.279, 2.35, 9.078], [7.166, 5.076, 10.694], [6.264, 2.54, 11.889], [7.122, 0.737, 6.876], [2.515, 6.272, 5.774], [0.587, 4.054, 7.397], [5.259, 1.401, 11.348], [5.968, 5.822, 11.403], [3.318, 5.47, 9.797], [2.121, 0.061, 5.473], [1.067, 1.28, 5.808], [10.133, 8.703, 13.844], [4.037, 5.784, 5.297], [10.129, 0.573, 5.474], [3.287, 6.633, 12.142], [3.575, 5.255, 8.226], [0.416, 9.106, 6.898], [8.523, 4.58, 11.442], [7.108, 8.424, 6.478], [9.495, 3.923, 13.745], [5.492, 5.781, 6.111], [1.964, 9.177, 6.348], [5.907, 7.92, 13.325], [7.005, 7.559, 15.53], [1.657, 3.068, 8.114], [7.347, 8.009, 8.037], [1.505, 2.816, 11.279], [9.376, 8.03, 10.034], [6.373, 9.893, 6.318], [4.045, 9.751, 12.2], [2.015, 4.279, 11.773], [0.36, 7.987, 10.773], [0.985, 2.749, 5.099], [1.237, 5.369, 5.226], [8.219, 1.479, 9.928], [6.233, 7.219, 5.845], [6.572, 4.59, 5.785], [0.334, 4.105, 5.796], [8.683, 7.946, 13.583], [9.785, 10.255, 14.153], [2.246, 8.137, 21.08], [0.483, 3.204, 22.895], [3.995, 7.023, 21.367], [5.741, 5.617, 20.881], [0.533, 6.807, 19.193], [7.553, 9.406, 19.101], [7.499, 0.397, 22.832], [5.849, 0.11, 18.763], [3.991, 3.208, 22.894], [0.49, 0.395, 22.838], [3.989, 1.772, 21.369], [0.39, 4.26, 18.999], [0.495, 7.02, 21.374], [9.24, 5.492, 18.725], [7.487, 3.206, 22.891], [5.648, 3.465, 17.673], [9.342, 1.594, 17.528], [0.319, 9.509, 18.526], [2.142, 3.973, 17.136], [9.237, 4.356, 22.468], [9.417, 4.006, 16.721], [5.746, 5.116, 18.823], [2.233, 0.36, 20.883], [9.159, 0.084, 18.758], [3.898, 6.799, 19.101], [7.429, 2.554, 17.381], [2.237, 4.355, 22.468], [2.09, 0.186, 18.747], [5.739, 2.888, 21.073], [0.612, 7.935, 17.214], [3.988, 5.647, 22.835], [0.485, 1.77, 21.366], [4.001, 8.456, 22.895], [7.37, 7.988, 17.598], [2.09, 6.63, 17.097], [5.74, 4.357, 22.462], [7.495, 8.456, 22.893], [5.746, 8.14, 21.072], [4.989, 7.648, 11.566], [2.598, 9.072, 17.737], [9.238, 5.616, 20.888], [2.204, 5.43, 18.721], [3.985, 1.187, 19.022], [9.248, 9.608, 22.464], [9.248, 8.138, 21.08], [7.676, 4.208, 18.764], [0.546, 1.519, 19.297], [7.501, 6.717, 19.247], [0.5, 8.453, 22.901], [0.495, 8.088, 15.096], [3.768, 2.776, 17.356], [0.46, 2.827, 17.628], [7.49, 1.772, 21.362], [5.748, 9.605, 22.464], [9.255, 6.982, 17.322], [3.831, 4.192, 18.987], [5.742, 0.363, 20.881], [7.486, 5.649, 22.84], [7.495, 7.023, 21.368], [3.992, 0.397, 22.837], [2.236, 2.884, 21.083], [9.244, 0.363, 20.877], [2.231, 5.612, 20.885], [5.409, 8.846, 17.922], [2.054, 1.46, 17.203], [4.14, 7.776, 15.802], [8.592, 9.629, 16.804], [0.489, 5.645, 22.845], [2.246, 9.606, 22.469], [6.124, 1.032, 17.076], [9.237, 2.89, 21.075], [8.227, 1.885, 15.416], [3.893, 7.875, 17.563], [5.88, 6.301, 17.259], [4.613, 9.734, 14.513], [2.558, 1.656, 11.779], [8.468, 0.161, 15.299], [4.401, 2.878, 15.439], [5.445, 6.675, 15.559], [9.154, 0.371, 11.63], [7.091, 9.959, 14.423], [5.698, 9.858, 9.192], [2.581, 6.498, 14.648], [4.84, 5.352, 14.639], [7.812, 2.28, 12.384], [8.635, 3.582, 15.162], [7.441, 1.499, 19.236]]}, "structure_after_r2SCAN": {"cell_angstrom": [10.5, 10.5, 28.0], "elements": "Si O Si O O O O O O Si O O Si O O O Si O O O Si O O O Si O O O O O Si O Si Si Si Si Si Si O O O O O Si Si O O O Si O O Si O Si Si O O Si O Si O O O O Si O O O O O Si O O O O Hf O O O O Hf O O Hf O Hf Hf O O O O O Hf O Hf O Hf O Hf Hf Hf O Hf O Hf O Hf O Hf O O Hf O O Hf O Hf O O O O O O Hf Hf Hf Hf O O O O Hf O O O O O O O O O Hf O O O Al O Na O Al O Al Na O Na Na O O Al O", "tags": "1101011001111011100000001111101011110001110010010010100110011011100100011222211212221212111121121112121222112221121122111211122112222222111122121111111111111111", "positions_angstrom": [[9.051, 3.239, 12.274], [6.732, 4.28, 14.771], [9.562, 9.841, 6.387], [0.195, 8.616, 12.236], [8.583, 8.67, 5.779], [10.406, 2.48, 11.716], [3.36, 0.202, 9.769], [3.155, 3.699, 7.942], [9.185, 4.072, 5.682], [2.318, 5.711, 11.099], [1.374, 8.905, 9.889], [4.022, 8.196, 9.742], [7.82, 7.6, 9.558], [2.905, 9.26, 7.674], [0.905, 6.461, 10.737], [6.491, 3.401, 10.237], [2.861, 9.212, 9.295], [1.441, 1.63, 7.377], [7.373, 2.01, 5.861], [2.531, 6.176, 7.392], [7.741, 3.559, 6.313], [5.068, 5.57, 7.671], [2.299, 7.861, 5.451], [6.284, 1.317, 8.133], [3.738, 0.568, 11.326], [1.371, 2.838, 9.661], [5.342, 3.342, 12.755], [7.761, 5.965, 9.485], [6.739, 8.26, 10.549], [8.574, 0.166, 7.404], [7.076, 8.328, 13.962], [7.752, 3.458, 7.968], [5.2, 3.876, 14.334], [7.293, 2.337, 9.052], [7.15, 5.023, 10.639], [6.195, 2.479, 11.75], [7.122, 0.737, 6.876], [2.515, 6.272, 5.774], [0.587, 4.054, 7.397], [5.266, 1.286, 11.186], [5.9, 5.752, 11.274], [3.277, 5.471, 9.791], [2.121, 0.061, 5.473], [1.067, 1.28, 5.808], [9.967, 8.695, 13.746], [4.037, 5.784, 5.297], [10.129, 0.573, 5.474], [3.181, 6.639, 12.079], [3.575, 5.255, 8.226], [0.416, 9.106, 6.898], [8.468, 4.515, 11.441], [7.108, 8.424, 6.478], [9.454, 3.709, 13.736], [5.492, 5.781, 6.111], [1.964, 9.177, 6.348], [5.748, 7.716, 13.265], [6.874, 7.48, 15.337], [1.657, 3.068, 8.114], [7.347, 8.009, 8.037], [1.467, 2.784, 11.268], [9.356, 8.043, 9.972], [6.373, 9.893, 6.318], [3.998, 9.718, 12.137], [1.928, 4.266, 11.76], [0.321, 7.98, 10.727], [0.985, 2.749, 5.099], [1.237, 5.369, 5.226], [8.232, 1.454, 9.892], [6.233, 7.219, 5.845], [6.572, 4.59, 5.785], [0.334, 4.105, 5.796], [8.54, 7.934, 13.389], [9.58, 10.242, 14.075], [2.018, 7.829, 20.798], [0.256, 2.896, 22.613], [3.767, 6.716, 21.085], [5.513, 5.309, 20.599], [0.342, 6.5, 18.886], [7.339, 9.177, 18.888], [7.272, 0.089, 22.55], [5.59, -0.124, 18.541], [3.763, 2.9, 22.612], [0.262, 0.087, 22.556], [3.761, 1.465, 21.087], [0.203, 3.985, 18.703], [0.267, 6.713, 21.092], [9.03, 5.232, 18.413], [7.259, 2.899, 22.609], [5.533, 3.593, 17.085], [9.141, 1.395, 17.168], [0.077, 9.301, 18.152], [1.996, 3.672, 16.876], [9.01, 4.048, 22.186], [9.096, 3.889, 16.592], [5.504, 5.026, 18.494], [2.006, 0.052, 20.602], [8.94, -0.121, 18.44], [3.738, 6.486, 18.847], [7.168, 2.414, 17.286], [2.009, 4.048, 22.187], [1.892, -0.066, 18.462], [5.511, 2.58, 20.792], [0.507, 7.652, 17.045], [3.76, 5.34, 22.553], [0.257, 1.462, 21.084], [3.774, 8.148, 22.613], [7.135, 7.801, 17.377], [2.014, 6.347, 16.837], [5.512, 4.05, 22.181], [7.267, 8.148, 22.611], [5.518, 7.832, 20.79], [4.906, 7.541, 11.459], [2.396, 8.719, 17.616], [9.01, 5.308, 20.606], [2.055, 5.082, 18.43], [3.735, 0.921, 18.871], [9.02, 9.301, 22.182], [9.021, 7.83, 20.798], [7.417, 3.97, 18.622], [0.319, 1.253, 18.986], [7.227, 6.448, 18.946], [0.272, 8.145, 22.619], [0.292, 8.008, 14.968], [3.758, 2.506, 17.032], [0.302, 2.566, 17.339], [7.263, 1.464, 21.08], [5.52, 9.298, 22.182], [9.034, 6.842, 17.122], [3.73, 3.869, 18.68], [5.515, 0.056, 20.599], [7.258, 5.341, 22.559], [7.267, 6.715, 21.086], [3.764, 0.089, 22.555], [2.009, 2.576, 20.801], [9.016, 0.055, 20.595], [2.004, 5.304, 20.603], [5.148, 8.682, 17.688], [1.926, 1.184, 16.92], [3.933, 7.768, 15.479], [8.134, 9.616, 16.58], [0.261, 5.337, 22.564], [2.019, 9.298, 22.187], [5.505, 1.107, 16.992], [9.01, 2.583, 20.793], [7.711, 1.893, 15.262], [3.744, 7.573, 17.257], [5.503, 6.292, 16.939], [4.407, 9.756, 14.419], [2.552, 1.652, 11.758], [8.172, 0.179, 15.114], [4.262, 2.765, 15.079], [5.236, 6.67, 15.139], [9.132, 0.28, 11.552], [6.878, 9.909, 14.151], [5.794, 9.977, 9.398], [2.405, 6.392, 14.418], [4.466, 5.311, 14.361], [7.714, 2.216, 12.319], [8.307, 3.571, 14.997], [7.231, 1.234, 18.936]]}, "run_times": ["melt and quench of 2 cells with the learned potential PET-MAD, 64 runs (160 atoms): 2,497 to 6,176 s each on 4 vCPUs (AMD EPYC, Intel Xeon).", "r²SCAN relaxation, 125 runs (160 atoms): 102 to 936 s each on 16 vCPUs (AMD EPYC, Intel Xeon).", "HSE06 single point, 4 runs (160 atoms): 386 to 855 s each on 16 vCPUs (AMD EPYC, Intel Xeon)."]}